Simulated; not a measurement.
{"formula": "SbO2F", "space_group": "Cc", "property": "point defect", "of": {"defect": "Cl on O's site", "site": ["O", "4a", 0.0665, 0.0781, 0.7489]}, "method": {"name": "r²SCAN supercell at one k-point, searched from several starting structures in PBEsol, corrected for its size, and set against HSE06's band edges", "program": "VASP 6.6.1, with our DFT code for the band edges and the permittivity, and pydefect 0.10.1 for the correction"}, "notes": ["Charges from +1 to −1 were calculated, in a supercell of 64 atoms whose images lie 10.1 Å apart. There, at one mean-value k-point, away from Γ, VASP relaxed twelve defect structures with PBEsol, and then, with r²SCAN, the best at each charge that the defect held. A relaxation stops, often at its first step in the second functional, once it is predicted to gain under 4 meV more in the first or 8 meV in the second, and that gain is counted. One that runs out of steps may have up to 50 meV left. The size correction (after Kumagai and Oba) uses a static permittivity of 8.8 to 14.1 by axis. Of two sites it is on the one that is lowest at a charge of +1, by 0.15 eV in PBEsol. Its other charges were started only there, and on another site its levels may differ.", "The remaining notes are on the crystal's structure and ground state.", "The gap in r²SCAN is typically 20 to 30% too narrow, by our tests."], "caution": "Some of these results are doubtful; see the notes after them.", "values": {"host_band_gap_eV": 3.23, "stable_charges": [1, 0], "further_charges_may_be_stable": true, "transition_levels": [{"charges": "+1/0", "above_valence_band_eV": null, "below_conduction_band_eV": null}], "formation_energy_with_fermi_level_at_valence_band_top_eV": {"+1": 0.32, "0": null, "-1": 7.28}, "formation_energy_with_fermi_level_in_mid_gap_eV": 1.94, "growth_for_these_energies": {"chemical_potentials_from_elements_at_0_K_eV": {"Cl": -1.2, "O": -0.31}, "in_equilibrium_with": ["the phases into which the crystal would decompose, in its place", "Cl₂ gas at 1000 K and 1 bar", "solid Sb₂O₅", "solid SbOF₃ (structure by analogy)", "solid SbF₄ from the Materials Project"]}, "unpaired_electrons": {"+1": 0, "0": 1}}, "structure": {"cell": {"a": 8.618, "b": 5.17, "c": 5.468, "beta": 124.58}, "sites": [["Sb", "4a", 0, 0.2185, 0], ["O", "4a", 0.0665, 0.0781, 0.7489], ["O", "4a", 0.2403, 0.3804, 0.2622], ["F", "4a", 0.4315, 0.0559, 0.7495]], "relaxed_in": "r²SCAN", "starting_structure": "a calculated one from the Materials Project"}, "ground_state": {"method": "r²SCAN", "program": "our DFT code", "energy_above_hull_meV_per_atom": 24, "magnetic_order": "none"}, "notes_on_the_results": {"notes": ["Aligned by the mean electrostatic potential, HSE06's valence-band top lies 0.92 eV below r²SCAN's, and its conduction-band bottom 0.24 eV above r²SCAN's, whose gap is 2.08 eV with the supercell's settings. These values leave out spin–orbit coupling, which hardly changes the ground state's gap. Unless it is said below, a deep level stays put while those edges move, so its depth changes by that edge's shift.", "It isn't known whether the defect can turn negative.", "At a charge of +1, it has 2 Sb at 2.38 Å, 4 F at 2.76 to 2.86 Å and 3 O at 2.77 to 2.88 Å, where O had 2 Sb at 1.91 Å, 3 F at 2.73 to 2.96 Å and 2 O at 2.79 to 2.85 Å, and lies 0.5 Å off the site. At a charge of 0 the defect has the localised electron. 30% of its orbital is on one Sb, with 24% in all on two O and 6% on one F nearby. The Sb's 3 bonds to O, of 1.91 Å, lengthen by between 0.02 and 0.09 Å, its 2 bonds to F, of 1.99 to 2.08 Å, lengthen by between 0.12 and 0.30 Å, and its bond to Cl, of 2.38 Å, lengthens by 0.09 Å. Another bond of 2.19 Å, between one F and one Sb, shortens by 0.22 Å.", "At a charge of −1 it or the atoms near it can rearrange, but the best such structure that was found misses being stable by 0.75 eV where it comes nearest: it has 2 Sb at 2.33 to 2.55 Å, 2 O at 2.76 to 2.82 Å and 2 F at 2.82 Å, where O had 2 Sb at 1.91 Å, 1 O at 2.79 Å and 2 F at 2.84 to 2.96 Å, and lies 0.4 Å off the site, and one F atom has moved 0.7 Å away from the defect's site.", "By these energies the crystal can't form from F₂ and O₂ at 1000 K and 1 bar (−1.09 eV for F and −1.10 eV for O), so, of the growths that its competing phases allow, the one that needs the least of those gases is taken, whether or not it is the best. These energies put the crystal 7 meV per atom above its competing phases of other formulas, which is within the functional's error, so it is taken as level with them, which narrows the chemical potentials' range or fixes them.", "The following capture's numbers are only for information, and aren't settled, since the energy of one of its two charges isn't. At a charge of 0 the defect can capture a hole from the valence-band top, which frees 2.98 eV. The atoms then move, by 2.5 amu^½ Å in mass-weighted distance, and give 1.17 eV to phonons, so the emission peaks at 1.81 eV. Of that relaxation, 0.35 eV is the correction for the cell's size, mostly for the ions' polarisation beyond it. The motion and its forces are only those within the cell. By the forces that set off that motion, the phonons' mean energy is 60 meV, and so the Huang–Rhys factor is 19. That makes the band 0.62 eV wide at half its height in the cold, and 0.69 eV at 300 K. The two states' parabolas cross 0.70 eV up, which is the classical barrier to capture without light. Any error in HSE06's gap passes into these energies.", "At a charge of −1 the extra electrons spread widely from each of the search's usual starting structures that settled in PBEsol, whose conduction band lies too low. So four distorted starting structures were relaxed again at a k-point where that band lies 0.60 eV higher. The lowest structure that kept those electrons localised was relaxed in r²SCAN at the usual k-point, and kept them there too.", "At a charge of 0 the electron is loosely trapped. In our tests such ones came out up to 1.1 eV deeper than in HSE06, so that charge's energy and levels aren't settled.", "These numbers aren't settled, and are only for information. With the Fermi level at the valence-band top, the formation energy came out at 3.30 eV at a charge of 0. A localised carrier's energy is from an orbital of the distorted cell without it, and moves with its band edge from r²SCAN to HSE06. Counted from the valence-band top, the runs put the level (+1/0) at 2.98 eV.", "The supercell's shape and volume were held, and the strain around this Cl reaches its images, so the formation energies may be too high or too low.", "Only the nearest neighbours are listed, so longer bonds may be left out. HSE06 often makes so wide a gap too narrow, by a few tenths of an eV or, in the widest, by over 2 eV, so levels may lie further from one edge or both than is given, and one just inside the true gap may be missed. The edges' error also passes into the formation energies of charged states, and of those with a shallow or localised carrier.", "The remaining notes are on the crystal's structure and ground state.", "The crystal lies 24 meV per atom above another structure of this formula, one from our own calculations in space group P2_1/c, whose strongest bonds, judged by their lengths, form layers."], "on_the_method": {"known_error": "Twenty donors' levels were 0.15 eV from measured ones on average, but the seven deeper than 0.1 eV were 0.4 off and the worst 1.4; formation energies were 0.5 eV off for Schottky and Frenkel pairs, nearly all in halides, and a like calculation of neutral oxygen vacancies was 0.8 eV off."}}, "run_times": {"this_property": ["Our DFT code, r²SCAN single point (8 atoms, 100 k-points): 8 s on 4 vCPUs (Intel Xeon 6975P-C).", "Our DFT code, HSE06 single point with band energies (8 atoms, 100 k-points, bands at 2 k-points): 24 s on 16 vCPUs (Intel Xeon).", "Our DFT code, r²SCAN single point with band energies (8 atoms, 196 k-points, bands at 4 k-points): 11 s on 4 vCPUs (Intel Xeon).", "Our DFT code, r²SCAN DFPT Γ-point phonons, permittivity and Born charges with their ground state (8 atoms, 144 k-points, further k-points of its own for the field's response): 36 s on 16 vCPUs (Intel Xeon).", "pydefect, finite-size charge corrections, 15 runs: 2 to 3 s each on 4 vCPUs (AMD EPYC), summing to 41 s.", "Its runs, timed or not, include those on the perfect crystal, and any on an element, but not those behind its hull of competing phases."]}}